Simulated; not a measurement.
{"formula": "V2CrPd6", "space_group": "Fmmm", "property": "magnetocrystalline anisotropy and orbital moments", "method": {"name": "r²SCAN with spin–orbit coupling, in the projected form, by second variation, summed by tetrahedra", "program": "dft", "known_error": "On 20 ferromagnetic metals in our tests, given their measured structures and orders, it had the measured easy direction for 16 and the anisotropy constant within a factor of two for 10, but another order can reverse its sign. r²SCAN has no unique form for spins that can tilt. On 60 random magnets with small cells, in the DFT code but with smearing, older PAW data and coarser k-meshes, the spin–orbit part in its multicollinear form, which we trust less, differed from the projected form's by a median of 21%, and had the other sign for 6. In the projected form, second variation came within 10% of self-consistent runs for 56 of the 58 of those that had both."}, "notes": ["In the calculated order, spins are opposed in all of the Cr–V pairs at 2.74 Å and in all of the V–V pairs at 2.76 Å. The real crystal's pattern can be another.", "The anisotropy is for 0 K, and includes the dipolar energy. We haven't tested the orbital moments against measurements.", "An element's sites are numbered as they come in the structure.", "The remaining notes are on the crystal's structure and ground state.", "r²SCAN puts the magnetic metals Cr, Fe and Co too low in energy beside many of their compounds, so one that has been made can seem unstable, most of all where that element is among its competing phases.", "r²SCAN can give a metal moments that are too large, or that the real one lacks, and can choose the wrong order."], "structure": {"cell": {"a": 3.887, "b": 11.578, "c": 11.674}, "sites": [["V", "8i", 0, 0, 0.3341], ["Cr", "4a", 0, 0, 0], ["Pd", "8h", 0, 0.3389, 0], ["Pd", "16m", 0, 0.1599, 0.1673]], "relaxed_in": "r²SCAN", "starting_structure": "a calculated one from the Alexandria database"}, "values": {"anisotropy_constant_MJ_per_m3": 1.22, "anisotropy_energy_meV_per_magnetic_atom": 0.33, "easy_axis": "b", "hard_axis": "c", "direction_is_clear_of_the_k_point_error": true, "orbital_moments_μB": {"spins along b": {"V": -0.013, "Cr": 0.002}, "spins along a": {"V": 0.008, "Cr": 0.012}}}, "ground_state": {"method": "r²SCAN", "program": "dft", "energy_above_hull_meV_per_atom": 15, "magnetic_order": "antiferromagnetic"}, "notes_on_the_results": {"notes": ["Spin–orbit coupling is added to the collinear state by second variation. In r²SCAN the spin moments within atomic spheres are V ±1.66, Cr ±3.05, Pd2 ±0.03 μB. The magnetic atoms are taken to be those of V and Cr.", "The easiest direction is b. Spins along a cost 0.334 meV per magnetic atom more, and along c, the hardest, 0.376. The barrier between the first two is K = 1.22 MJ/m³, to within about 0.06 from the k-points and how they are summed.", "In meV per magnetic atom, the energy along a less that along b is made of +0.276 from spin–orbit coupling in second variation with smearing, +0.034 from removing the smearing and +0.025 from the dipolar fields between the atoms (without a sample's shape). Half the change in each element's spin–orbit energy is V +0.041, Cr −0.009, Pd +0.230. That splits what two elements cause together equally between them, and would add up to the first part if second order were exact.", "Orbital moments are means over a site's atoms, projected on orthogonalised (Löwdin) atomic orbitals, in second variation, and positive where parallel to the atom's spin.", "The dipolar part is summed over the spin density of the run without spin–orbit coupling. It leaves out each atom's field on itself, taking an atom to be all the points that lie nearest to it. With touching spheres as the atoms, it would be +0.026 meV per magnetic atom, in place of +0.025.", "In its projected form, r²SCAN sees the spin density only along the direction that is being tested, so a tilt of the spins away from that direction has no exchange field.", "The finest k-mesh has 5,832 points. The directions' energies are summed on it by tetrahedra, which have no smearing but converge more slowly with the k-mesh. The density, the spin and orbital moments and the elements' shares have a Gaussian smearing of 0.1 eV. The PAW data and the cutoff, of 528 eV, are the defaults of the DFT code."]}, "run_times": {"this_property": ["r²SCAN single point (18 atoms, 216 k-points, spin-polarised): 2.1 min on 8 vCPUs (Intel Xeon).", "NumPy and SciPy, dipolar sum over the spin density: 16 s on 8 vCPUs (Intel Xeon).", "r²SCAN single point with force-theorem magnetic anisotropy, continued from the converged state, 2 runs (18 atoms, 216 k-points, spin-polarised): 22 min (1,728-point k-mesh for the non-self-consistent bands) and 45 min (5,832-point k-mesh for the non-self-consistent bands) on 8 vCPUs (Intel Xeon).", "Together these used 9.2 vCPU-hours."]}}